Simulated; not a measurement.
{"formula": "CsLiTiS3", "space_group": "Cmcm", "property": "spin–orbit splittings at the band edges", "method": {"name": "r²SCAN with spin–orbit coupling", "program": "dft", "known_error": "In our tests on 11 semiconductors with no atom heavier than tellurium, r²SCAN's split-off energies were typically 5% under the measured ones (in Carrier and Wei, arXiv:cond-mat/0403409), while its gaps are usually too narrow, and its spin splittings have had only one test against measurement (Sakano et al., arXiv:1205.3005)."}, "notes": ["The bands, and so the gap, were made self-consistent with spin–orbit coupling, with no atom moved.", "The crystal has an inversion, which with time reversal keeps every level twofold, so no band's spins are split.", "Coordinates of k are in the reciprocal axes of the conventional cell.", "The remaining notes are on the crystal's structure and ground state.", "The gap in r²SCAN is typically 20 to 30% too narrow, by our tests."], "structure": {"cell": {"a": 6.943, "b": 12.391, "c": 6.725}, "sites": [["Cs", "4c", 0, 0.2374, 0.25], ["Li", "4c", 0, 0.9315, 0.25], ["Ti", "4c", 0, 0.5537, 0.25], ["S", "4c", 0, 0.73, 0.25], ["S", "8e", 0.2666, 0, 0]], "relaxed_in": "r²SCAN", "starting_structure": "a calculated one, made by putting other elements into a structure from the Materials Project or the Crystallography Open Database and relaxing it with the learned potential PET-OMat"}, "values": {"r²SCAN_gap_without_the_coupling_eV": 1.39, "r²SCAN_gap_with_the_coupling_eV": 1.4, "valence_top_at": "near k = (0.19, 1, 0.01)", "conduction_bottom_at": "Γ", "valence_spin_splitting_meV": 0, "valence_spin_splitting_coefficient_α_eV_Å": 0, "conduction_spin_splitting_meV": 0, "conduction_spin_splitting_coefficient_α_eV_Å": 0}, "ground_state": {"method": "r²SCAN", "program": "dft", "energy_above_hull_meV_per_atom": 17, "magnetic_order": "none"}, "notes_on_the_results": {"notes": ["Without the coupling, neither edge is a threefold level that lies clear of the other bands, so no split-off energy is given."]}, "run_times": {"this_property": ["r²SCAN+SOC single point with band energies (12 atoms, 36 k-points, with a search for the band edges over many further k-points): 15 s on 16 vCPUs (Intel Xeon)."]}}